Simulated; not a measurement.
{"formula": "CaCu2F8", "space_group": "I422", "property": "band gap", "method": {"name": "HSE06, without phonons or spin–orbit coupling, but for the values that name the coupling", "program": "dft", "known_error": "In our one test on a compound with trivalent Cu, Ag or Au, the mixed-valent AgO, HSE06's gap was a few tenths of an eV narrower than the measured one, though it often overstates other metals' gaps between d levels."}, "notes": ["If this gap lies between the filled and the empty d levels of Cu, HSE06 may overstate it, since in pyrite it sets such levels over 1 eV farther apart than GW does (Zhang and Jiang, 2021, Front. Chem. 9, 747972).", "Coordinates of k are in the reciprocal axes of the conventional cell."], "values": {"band_gap_eV": 3.85, "gap_type": "indirect", "valence_top_at": "zone-boundary point k = (0, 0, 1)", "conduction_bottom_at": "zone-boundary point k = (0.5, 0.5, 0)", "least_direct_gap_eV": 4.0, "least_direct_gap_at": "zone-boundary point k = (0.5, 0.5, 0)", "band_gap_with_spin_orbit_eV": 3.84}, "structure": {"cell": {"a": 5.329, "c": 10.214}, "sites": [["Ca", "2a", 0, 0, 0], ["Cu", "4d", 0, 0.5, 0.25], ["F", "16k", 0.1606, 0.327, 0.8698]], "relaxed_in": "r²SCAN", "starting_structure": "a calculated one from the Materials Project"}, "ground_state": {"method": "r²SCAN", "program": "dft", "energy_above_hull_meV_per_atom": 75, "band_gap_eV": 1.76, "magnetic_order": "none"}, "notes_on_the_results": {"notes": ["The gap with spin–orbit coupling is HSE06's, less the 0.01 eV that the coupling takes from the gap in r²SCAN on this structure.", "In hindsight, the test on AgO probably shows no error of HSE06's."]}, "run_times": {"this_property": ["HSE06 single point with band energies (11 atoms, 75 k-points, bands at 5 k-points): 17 s on 16 vCPUs (AMD EPYC).", "r²SCAN+SOC single point with band energies (11 atoms, 75 k-points, with a search for the band edges over many further k-points): 19 s on 16 vCPUs (AMD EPYC).", "Together these used 9.6 vCPU-minutes.", "Of these, the runs added for a study of the band edges with spin–orbit coupling (methods run: r²SCAN+SOC) used 5.1 vCPU-minutes.", "A calculation may also rest on runs that weren't added for it."]}}